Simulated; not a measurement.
{"formula": "Rh2MoO6", "space_group": "P4_2/mnm", "property": "surface energy and work function", "of": {"face": "(0 0 1)", "termination": "Rh, with 2 O at 0.11 Å beneath it as cut"}, "method": {"name": "r²SCAN on a slab", "program": "dft", "known_error": "In our r²SCAN tests, work functions were 0.2 eV too low on average and up to 0.7 (37 faces of 16 crystals), and five elements' mean surface energies within 21% of measurement; compounds' are untested."}, "notes": ["The surface stress is rough: in our test on one face of a metal, it went from 0.8 to 1.9 N/m with the mesh and the thickness.", "The cut breaks 18.8 Rh–O (2.04 Å) bonds per nm², for the two new faces together.", "The slab is bare and stoichiometric. A learned potential (PET-OMat) chose its cut and starting positions, from which r²SCAN relaxed it. A reconstruction may have been missed, and no other thickness was tried."], "structure": {"cell": {"a": 4.61, "c": 9.07}, "sites": [["Rh", "4e", 0, 0, 0.3314], ["Mo", "2a", 0, 0, 0], ["O", "4f", 0.3019, 0.3019, 0], ["O", "8j", 0.3033, 0.3033, 0.3435]], "relaxed_in": "r²SCAN", "starting_structure": "a measured one from the Crystallography Open Database", "slab": {"atoms": 36, "thickness_A": 18.1, "surface_cell": {"a": 4.61, "b": 4.61, "gamma": 90.0}}}, "values": {"surface_energy_J_per_m2": 1.6, "work_function_eV": 4.22, "tensile_surface_stress_averaged_over_directions_N_per_m": -0.1, "outer_atoms_move_out_from_slab_middle_A": {"Rh": -0.12}}, "ground_state": {"method": "r²SCAN", "program": "dft", "energy_above_hull_meV_per_atom": 0, "magnetic_order": "none"}, "notes_on_the_results": {"notes": ["Another cut of this face gives 1.73 J/m²."]}, "run_times": {"this_property": ["The learned potential PET-OMat, first guess at the structure, which DFT may not use (18 atoms): 11 s on 4 vCPUs (Intel Xeon).", "The learned potential PET-OMat, screening and relaxations of candidate slabs, 4 runs: from 98 s (at most 112 atoms, 1 face) to 5.2 min (at most 112 atoms, 12 faces) on 16 vCPUs, summing to 12 min.", "r²SCAN relaxation in a fixed cell, 5 runs (cell with vacuum): from 26 s (36 atoms, 64 k-points, 6 steps) to 6.4 min (72 atoms, 32 k-points, 10 steps) on 16 vCPUs, summing to 14 min.", "r²SCAN single point, 9 runs: from 16 s (18 atoms, 1,152 k-points) to 6.8 min (72 atoms, 72 k-points, cell with vacuum) on 16 vCPUs, summing to 15 min.", "Together these used 11 vCPU-hours.", "These runs were for 5 cuts of its faces together."]}}